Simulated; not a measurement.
{"formula": "Eu5Rh2", "space_group": "C2/c", "property": "Mössbauer parameters", "of": {"nucleus": "151Eu"}, "method": {"name": "r²SCAN", "program": "dft", "known_error": "In our tests its isomer shifts missed 26 measured ones by 1.3 mm/s on average, of a range of 14."}, "notes": ["The parameters are for atoms at rest. Velocities are for the γ ray of 21.54 keV. The coupling is eQVzz, for the ground level's tabulated quadrupole moment Q of +903 mb (Stone, IAEA, INDC(NDS)-0833, 2021). A site's number counts its element's sites in the structure's order.", "The isomer shift is against EuF₃, from the density at the nucleus by a straight line that is fitted to the measured shifts of 26 sites. It spreads the shifts of Eu(II) about half as widely again as they are measured. For Eu(III) it has held only in oxides and a fluoride. Beside Cl and Br, r²SCAN left that ion partly divalent, and its shift 4 mm/s too low. We haven't compared this nucleus's calculated couplings with measured ones.", "Spin–orbit coupling is left out, which can move the gradients at and beside Eu. In our tests it moved some heavy elements' by next to nothing, and Bi's in Bi₂Se₃ by over half.", "The gradients are those of the magnetic state, whose order, uneven filling of the orbitals or slight distortion can give a site a gradient or an asymmetry that the structure's symmetry forbids.", "In a metal, Eu that is really trivalent or of intermediate valence can come out too nearly divalent, with a shift that is several mm/s too low.", "Where the asymmetry is near 1, the signs and Vzz's axis say little.", "The remaining notes are on the crystal's structure and ground state.", "r²SCAN puts Eu's filled 4f levels too high, which narrows the gap of a compound of divalent Eu or closes it, and its volume can be 5% too small.", "r²SCAN can choose the wrong magnetic order in a metal."], "structure": {"cell": {"a": 16.431, "b": 6.641, "c": 7.616, "beta": 96.94}, "sites": [["Eu", "4e", 0, 0.0757, 0.25], ["Eu", "8f", 0.0908, 0.3892, 0.918], ["Eu", "8f", 0.2165, 0.0811, 0.3181], ["Rh", "8f", 0.1106, 0.2123, 0.5805]], "relaxed_in": "r²SCAN", "starting_structure": "a calculated one from the Open Quantum Materials Database"}, "values": {"sites": {"Eu1": {"isomer_shift_mm_per_s": -3.3, "quadrupole_coupling_mm_per_s": -9.03, "Vzz_1e21_V_per_m2": -7.18, "asymmetry": 0.11, "Vzz_axis": "at 71° to its shortest bond (to Rh)"}, "Eu2": {"isomer_shift_mm_per_s": -4.1, "quadrupole_coupling_mm_per_s": -7.29, "Vzz_1e21_V_per_m2": -5.8, "asymmetry": 0.87, "Vzz_axis": "at 25° to its shortest bond (to Rh)"}, "Eu3": {"isomer_shift_mm_per_s": -3.9, "quadrupole_coupling_mm_per_s": 10.73, "Vzz_1e21_V_per_m2": 8.54, "asymmetry": 0.7, "Vzz_axis": "at 80° to its shortest bond (to Rh)"}}, "mean_isomer_shift_mm_per_s": -3.9}, "ground_state": {"method": "r²SCAN", "program": "dft", "energy_above_hull_meV_per_atom": 0, "magnetic_order": "ferromagnetic"}, "notes_on_the_results": {"notes": ["No hyperfine field is given, since in our tests at Eu and Gd its contact part was 3 to 8 times the whole measured field."]}, "run_times": {"this_property": ["r²SCAN single point with electric field gradients, 2 runs (14 atoms, spin-polarised): 5.0 min (240 k-points) and 11 min (480 k-points) on 16 vCPUs (AMD EPYC)."]}}